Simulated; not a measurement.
{"formula": "ScSb", "space_group": "Fm-3m", "property": "plasma frequency and Fermi velocity", "method": {"name": "r²SCAN+rVV10", "program": "The DFT code and BoltzTraP2 26.3.1", "known_error": "In our tests on 28 metals, its plasma frequencies missed the measured ones by 13% in the median and were mostly too high, most of all in the magnets Fe and FeSn, at 1.7 and 2.6 times the measured."}, "notes": ["BoltzTraP2 interpolated the bands from 145 irreducible k-points. The sums over the Fermi surface are at 300 K, without spin–orbit coupling. The plasma frequency is Drude's, unscreened. All electrons are taken to have one mean free path λ, which isn't calculated. Correlations that make electrons heavier are left out."], "structure": {"cell": {"a": 5.86}, "sites": [["Sc", "4a", 0, 0, 0], ["Sb", "4b", 0.5, 0.5, 0.5]], "relaxed_in": "r²SCAN+rVV10", "starting_structure": "a measured one from the Crystallography Open Database"}, "values": {"plasma_frequency_eV": 2.72, "rms_fermi_velocity_1e5_m_per_s": 7.06, "resistivity_times_mean_free_path_1e-16_ohm_m2": 47.6}, "ground_state": {"method": "r²SCAN+rVV10", "program": "dft", "energy_above_hull_meV_per_atom": 0, "magnetic_order": "none"}, "run_times": {"this_property": ["r²SCAN+rVV10 single point with band energies, 3 runs (2 atoms, 1,024 k-points): from 2 s (bands at 145 k-points) to 4 s (bands at 320 k-points) on 4 vCPUs (AMD EPYC), summing to 9 s.", "BoltzTraP2, band interpolation and Boltzmann transport, 2 runs (2 atoms, 4 bands): 7 s (56 irreducible k-points) and 7 s (145 irreducible k-points) on 4 vCPUs (Intel Xeon).", "Together these used 92 vCPU-seconds."]}}